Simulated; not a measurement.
{"formula": "WMo", "space_group": "Fd-3m", "property": "lattice thermal conductivity", "of": {"temperature_K": 600}, "method": {"name": "the phonons' Boltzmann equation with three-phonon, four-phonon and isotope scattering but none by electrons, and wave-like tunnelling between branches, on forces from r²SCAN", "program": "The DFT code, phono3py 4.13 and FourPhonon 1.3, with our own scripts for the force constants", "known_error": "In our test on six metals, against the lattice's part in published calculations that have the electrons' scattering, three came within 15% and three were about 2 to 4 times too high, and four carbides and nitrides that we checked for their high values were 4 to 9 times too high."}, "notes": ["The conductivity is the ordered model's. Scattering by disorder is left out, so the disordered alloy's may be several times lower, above all where it mixes unlike masses.", "The conductivity is a mean over directions, for the perfect lattice as it is at 0 K, whether or not that survives to this temperature.", "The force constants were fitted to the forces in 72 randomly displaced supercells, without the long-range forces of Born charges, which need a gap.", "In r²SCAN the crystal has no gap, or one of under 0.1 eV. Heat that electrons carry, which is most of a good metal's, is left out, and so is their scattering of phonons. In our test, InAs, InSb and black phosphorus, whose calculated gaps are under 0.1 eV, came within 13% of their measured conductivities. Cu, TiC and θ-TaN came within 15% of the lattice's part in published calculations that have that scattering, but W was 4 times as high. Al was about 2 to 3.5 times as high as published even without it. TiN, HfN, TaC and NbC, which were checked for their high values, were 4 to 9 times as high as published lattice parts.", "The strongest bonds set the cubic forces' share, which says little of a loosely held atom.", "The carriers' medians are weighted by the heat that each mode carries, and that of the free path needn't be the product of the other two. These medians follow whichever modes still carry the heat, so more scattering can raise them.", "Branches are counted from the lowest at each wavevector.", "The phonons' mesh has 3,375 wavevectors, and a listed mode's share of the heat is that of all its equivalent wavevectors together. The modes nearest Γ also stand for the longer waves that the mesh misses, so their shares, and those of the lowest frequencies, depend on the mesh.", "Tunnelling between branches is in the conductivity, and is left out of the shares of the heat and of the medians. Tunnelling isn't calculated again for any figure in grains, with one isotope or without four-phonon scattering.", "The grains' walls are taken to scatter every phonon.", "The heat capacity and the diffusivity too are the vibrations' alone.", "The supercells' electrons are smeared by 0.2 eV, which weakens any anomaly that comes from the Fermi surface.", "Wavevectors q are in the reciprocal axes of the conventional cell.", "The values leave out spin–orbit coupling."], "caution": "Some of these results are doubtful; see the notes after them.", "structure": {"origin_choice": 2, "cell": {"a": 6.32}, "sites": [["W", "8a", 0.125, 0.125, 0.125], ["Mo", "8b", 0.375, 0.375, 0.375]], "relaxed_in": "r²SCAN", "starting_structure": "an ordered model of a disordered alloy, made by putting other elements into a structure from the Materials Project or the Crystallography Open Database and relaxing it with the learned potential PET-OMat"}, "values": {"conductivity_W_per_m_K": 20, "isotopically_pure_conductivity_W_per_m_K": 23, "conductivity_in_100_nm_grains_W_per_m_K": 13, "lattice_thermal_diffusivity_mm2_per_s": 7.9, "isochoric_heat_capacity_MJ_per_m3_K": 2.58, "heat_carriers": {"median_free_path_nm": 37, "median_speed_km_per_s": 2.8, "median_lifetime_ps": 16, "percent_of_heat_capacity_that_carries_half_the_heat": 4.1}, "frequency_below_which_heat_is_carried_cm-1": {"50%": 109, "90%": 166}, "percent_of_heat_by_frequency_cm-1": {"0 to 25": 6, "25 to 50": 8, "50 to 75": 14, "75 to 100": 15, "100 to 125": 22, "125 to 150": 16, "150 to 175": 12, "175 to 200": 2, "200 to 225": 4, "over 225": 1}, "percent_of_heat_by_branch": {"1": 25, "2": 24, "3": 32, "4": 4, "5": 3, "6": 6, "7 to 12": 6}, "modes_that_carry_the_most_heat": [{"branch": 3, "at": "q = (1/5, 1/15, 1/15)", "equivalent_wavevectors": 24, "frequency_cm-1": 66, "speed_km_per_s": 5.5, "lifetime_ps": 23, "percent_of_heat": 2.1}, {"branch": 3, "at": "q = (1/15, 1/15, 1/15)", "equivalent_wavevectors": 8, "frequency_cm-1": 34, "speed_km_per_s": 5.5, "lifetime_ps": 50, "percent_of_heat": 2.0}, {"branch": 3, "at": "q = (1/3, 1/5, 1/15)", "equivalent_wavevectors": 48, "frequency_cm-1": 111, "speed_km_per_s": 4.6, "lifetime_ps": 16, "percent_of_heat": 1.8}, {"branch": 1, "at": "q = (1/15, 1/15, 1/15)", "equivalent_wavevectors": 8, "frequency_cm-1": 20, "speed_km_per_s": 3.3, "lifetime_ps": 120, "percent_of_heat": 1.7}, {"branch": 2, "at": "q = (1/15, 1/15, 1/15)", "equivalent_wavevectors": 8, "frequency_cm-1": 20, "speed_km_per_s": 3.3, "lifetime_ps": 120, "percent_of_heat": 1.7}, {"branch": 3, "at": "q = (2/15, 2/15, 0)", "equivalent_wavevectors": 12, "frequency_cm-1": 55, "speed_km_per_s": 5.5, "lifetime_ps": 31, "percent_of_heat": 1.5}, {"branch": 3, "at": "q = (7/15, 1/5, 1/15)", "equivalent_wavevectors": 48, "frequency_cm-1": 137, "speed_km_per_s": 3.3, "lifetime_ps": 23, "percent_of_heat": 1.4}, {"branch": 3, "at": "q = (2/5, 4/15, 2/15)", "equivalent_wavevectors": 48, "frequency_cm-1": 133, "speed_km_per_s": 3.6, "lifetime_ps": 19, "percent_of_heat": 1.4}], "heat_capacity_weighted_anharmonic_linewidth_percent_of_frequency": 0.26, "cubic_forces_at_classical_thermal_displacements_percent_of_harmonic": 12, "four_phonon_percent_of_heat_carrying_phonons_scattering": 11, "tunnelling_percent_of_conductivity": 1}, "ground_state": {"method": "r²SCAN", "program": "dft", "energy_above_hull_meV_per_atom": 7, "magnetic_order": "none"}, "notes_on_the_results": {"notes": ["Its phonons live so long that scattering by electrons, which is left out, may well dominate. So the conductivity may be several times too high, and fall too fast with temperature.", "The conductivity would be 16% higher without four-phonon scattering, and 3% lower in the relaxation-time approximation.", "Our own correction for the longest sound waves, which phono3py's mesh samples poorly, gives 5% of the conductivity.", "A separate calculation of its harmonic spectrum, by frozen waves, found no imaginary mode at its own wavevectors.", "The remaining notes are on the crystal's structure and ground state.", "The crystal lies 7 meV per atom above another structure of this formula, one from OQMD in space group Pm-3m."]}, "run_times": {"this_property": ["Drawing of randomly displaced supercells: 1 s on 4 vCPUs (Intel Xeon).", "r²SCAN single point, 70 runs: from 7 s (20 atoms, 48 k-points) to 52 s (32 atoms, 96 k-points) on 16 vCPUs, summing to 24 min.", "r²SCAN single point, 6 runs (16 atoms): from 16 s (4×4×4 k-mesh) to 29 s (72 k-points) on 4 vCPUs (AMD EPYC), summing to 2.2 min.", "phono3py and FourPhonon, phonon Boltzmann transport with three-phonon scattering and randomly sampled four-phonon processes, after a fit of force constants to given forces (4 atoms, 3,375 three-phonon q-points): 82 s on 16 vCPUs (Intel Xeon).", "Together these used 6.8 vCPU-hours."]}}